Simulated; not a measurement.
{"formula": "Mg6PdSb2", "space_group": "P-62m", "property": "relaxed structure and formation energy", "method": {"name": "r²SCAN", "program": "dft", "known_error": "On compounds other than oxides and halides in our tests, it missed measured formation enthalpies by 0.06 eV per atom and volumes by 1.6% on average. Its competing phases and elements may have used one too. Put on one zero, their energies agreed within 0.13 meV per atom in nine of ten, but about one magnetic run in fifty ended in another state."}, "notes": ["The values with spin–orbit coupling rest on a further run, with no atom moved. All the others leave it out.", "The hull is built from a list of measured and predicted phases of these elements, in the same method. Most of those were relaxed by a learned potential and then loosely by DFT, which in a few left the potential's cell as it was.", "In our tests the cohesive energies of 22 transition metals missed by 0.4 eV per atom on average, and a compound carries its elements' errors in proportion.", "The states at the Fermi level are averaged over about 0.1 eV.", "A label such as Mg1 counts that element's sites, in the structure's order.", "The formation energy is relative to hcp Mg, fcc Pd (ferromagnetic in r²SCAN, unlike the real metal; the moments lower that metal by about 10 meV per Pd atom) and rhombohedral Sb.", "Our list of phases has no other structure of this formula, so none was compared."], "values": {"formation_energy_eV_per_atom": -0.43, "energy_above_hull_meV_per_atom": 44, "cohesive_energy_eV_per_atom": 2.59, "band_gap_eV": 0.0, "states_at_fermi_level_per_eV_per_atom": 0.44, "unenhanced_sommerfeld_coefficient_mJ_per_K2_per_mol_of_atoms": 1.04, "density_g_per_cm3": 4.17, "volume_Å3_per_atom": 21.93, "magnetic_order": "none", "formation_energy_with_spin_orbit_eV_per_atom": -0.429, "band_gap_with_spin_orbit_eV": 0.0, "states_at_fermi_level_with_spin_orbit_per_eV_per_atom": 0.43, "dimensions_of_bonding": 3, "is_polar": false, "nearest_neighbours_Å": {"Mg–Pd": 2.72, "Mg–Sb": 2.89}, "neighbours": {"Mg1": "1 Pd at 2.79 Å, 4 Sb at 3.12 Å and 6 Mg (4 at 3.21 and 2 at 3.53 Å)", "Mg2": "2 Pd at 2.72 Å, 2 Sb at 2.89 Å and 8 Mg (2 at 3.06, 4 at 3.21 and 2 at 3.53 Å)", "Pd": "9 Mg (6 at 2.72 and 3 at 2.79 Å) [tricapped trigonal prism]", "Sb": "9 Mg (3 at 2.89 and 6 at 3.12 Å)"}, "lowest_mixture_of_other_formulas": [{"formula": "Mg3Sb2", "space_group": "Ia-3", "share_of_atoms": 0.556, "formation_energy_eV_per_atom": -0.517, "structure_is_from": "the Materials Project"}, {"formula": "Mg5Pd2", "space_group": "P6_3/mmc", "share_of_atoms": 0.229, "formation_energy_eV_per_atom": -0.468, "structure_is_from": "the Materials Project"}, {"formula": "Mg26Pd7", "space_group": "Fm-3", "share_of_atoms": 0.216, "formation_energy_eV_per_atom": -0.366, "structure_is_by_analogy": true}], "energy_above_that_mixture_meV_per_atom": 44}, "structure": {"cell": {"a": 7.417, "c": 4.144}, "sites": [["Mg", "3f", 0.3768, 0, 0], ["Mg", "3g", 0.7618, 0, 0.5], ["Pd", "1a", 0, 0, 0], ["Sb", "2d", "1/3", "2/3", 0.5]], "relaxed_in": "r²SCAN", "before_relaxation": {"source": "a calculated one from the Alexandria database", "space_group": "P-62m", "cell": {"a": 7.773, "c": 3.825}, "sites": [["Mg", "3f", 0.3645, 0, 0], ["Mg", "3g", 0.7572, 0, 0.5], ["Pd", "1a", 0, 0, 0], ["Sb", "2d", "1/3", "2/3", 0.5]]}}, "notes_on_the_results": {"notes": ["DFT reaches this structure both by itself and after a learned potential has taken the relaxation's first steps. No distortion of lower symmetry was looked for, except any that an order of spins or orbitals brings, so the crystal may be unstable against one.", "The Mg₃Sb₂ in the mixture lies 21 meV per atom below its usual form, which is in space group P-3m1 (COD 1539534).", "The relaxed crystal is itself among the listed phases, one from Alexandria.", "No lower state came from starting with parallel or opposed spins. The first, coarse run had moments, which died in the relaxation."]}, "run_times": {"relaxation_and_ground_state": ["The learned potential PET-MAD, first guess at the structure, which DFT may not use (9 atoms): 14 s on 4 vCPUs (Intel Xeon).", "r²SCAN single point, 9 runs (9 atoms): from 10 s (225 k-points, light settings) to 22 s (588 k-points) on 4 vCPUs (AMD EPYC), summing to 2.5 min.", "r²SCAN single point, 3 runs (18 atoms, spin-polarised, light settings): from 14 s (5×5×5 k-mesh) to 23 s (162 k-points) on 16 vCPUs (AMD EPYC), summing to 54 s.", "r²SCAN relaxation, 2 runs (9 atoms, 225 k-points, spin-polarised, 5 steps): 15 to 17 s each on 16 vCPUs (AMD EPYC).", "r²SCAN relaxation, 2 runs (9 atoms, 112 k-points): 14 s (2 steps) and 31 s (9 steps) on 4 vCPUs (AMD EPYC).", "r²SCAN single point with band energies (9 atoms, 270 k-points, bands at 120 k-points): 13 s on 16 vCPUs (AMD EPYC).", "r²SCAN single point with density of states (9 atoms, 112 k-points, 896-point k-mesh for the density of states): 19 s on 4 vCPUs (AMD EPYC).", "r²SCAN+SOC single point with density of states (9 atoms, 112 k-points, 896-point k-mesh for the density of states): 21 s on 16 vCPUs (AMD EPYC).", "Together these used 47 vCPU-minutes."]}}